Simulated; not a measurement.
{"formula": "TaW3", "space_group": "Fm-3m", "property": "electron–phonon coupling and superconductivity", "method": {"name": "Harmonic phonons and their coupling to the electrons by linear response in r²SCAN, without spin–orbit coupling, and then the isotropic Eliashberg equations, with an assumed μ* of 0.13, the conventional value (arXiv:cond-mat/9604124), which we take at the phonons' root mean square energy", "program": "dft", "known_error": "In our tests on 39 superconductors it gave 0.3 to 5.5 times the measured transition temperature, and typically 1.3 times, on 20 its λ was typically 1.5 times the value inferred from experiment, and a few metals that hardly superconduct, or don't, got transitions of up to 12 K."}, "notes": ["The mesh of phonons stands for a supercell 14 Å wide. The electrons' smearing of 0.4 eV, with which the phonons were calculated, can hide a weak charge-density wave.", "Spin–orbit coupling is left out, which may matter with Ta and W.", "A transition temperature of zero means that none was found down to 0.1 K."], "caution": "Some of these results are doubtful; see the notes after them.", "structure": {"cell": {"a": 6.39}, "sites": [["Ta", "4a", 0, 0, 0], ["W", "4b", 0.5, 0.5, 0.5], ["W", "8c", 0.25, 0.25, 0.25]], "relaxed_in": "r²SCAN", "starting_structure": "an ordered model of a disordered alloy, made by putting other elements into a structure from the Materials Project or the Crystallography Open Database and relaxing it with the learned potential PET-OMat"}, "values": {"electron_phonon_coupling_lambda": 0.2, "lambda_by_the_element_that_moves": {"Ta": 0.05, "W": 0.15}, "three_lowest_branches_share_of_lambda_percent": 30, "most_strongly_coupled_share_of_the_zone_that_gives_half_of_lambda_percent": 31, "superconducting_temperature_K": 0.0, "superconducting_temperature_at_other_mu_star_K": {"0.10": 0, "0.16": 0}, "superconducting_temperature_anisotropic_K": 0.0, "sommerfeld_coefficient_with_phonon_enhancement_mJ_per_K2_per_mol_of_formula_units": 4.4, "states_of_both_spins_at_fermi_level_per_eV_per_atom": 0.39, "plasma_energy_eV": 7.1, "root_mean_square_fermi_speed_1e6_m_per_s": 0.9, "coupling_weighted_logarithmic_mean_phonon_energy_meV": 18, "coupling_weighted_root_mean_square_phonon_energy_meV": 20, "lambda_times_mean_square_phonon_energy_meV2": 81, "phonon_energy_below_which_half_of_lambda_lies_meV": 20, "highest_phonon_energy_meV": 27}, "ground_state": {"method": "r²SCAN", "program": "dft", "energy_above_hull_meV_per_atom": 6, "magnetic_order": "none"}, "notes_on_the_results": {"notes": ["With an eighth of the points on the mesh for the Fermi surface, λ comes out 5% lower. The full mesh's density of states is within 3% of the converged one. The phonons' own mesh wasn't refined. The phonons were calculated directly at none of the wavevectors that would double the primitive cell, so an instability there could be missed."]}, "run_times": {"this_property": ["r²SCAN single point (4 atoms, 5×5×5 k-mesh): 5 s on 4 vCPUs (AMD EPYC).", "r²SCAN relaxation, 2 runs (4 atoms): 4 s (8×8×8 k-mesh, 3 steps) and 10 s (15×15×15 k-mesh, 2 steps) on 4 vCPUs (AMD EPYC).", "r²SCAN DFPT electron–phonon coupling with its ground state, Boltzmann resistivity and Eliashberg equations (4 atoms, 9×9×9 k-mesh, 3×3×3 q-mesh, 22×22×22 fine k- and q-mesh): 9.5 min on 16 vCPUs (AMD EPYC).", "Together these used 2.6 vCPU-hours."]}}